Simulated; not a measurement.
{"formula": "ScPO4", "space_group": "I4_1/amd", "property": "the optical frequencies, with the atoms that move in each", "method": {"name": "lattice dynamics at Γ, starting from the crystal as relaxed in r²SCAN+rVV10", "program": "our DFT code", "run_in": "r²SCAN+rVV10", "as_run": ["Our DFT code calculated the vibrations at Γ from displacements in r²SCAN+rVV10, for the relaxed crystal."], "in_general": "The harmonic frequencies at the zone centre of the primitive cell are calculated in the ground state's own method and magnetic order, for a metal or an insulator. They leave out the longitudinal shift, anharmonicity and the rest of the zone, so they can't show that a crystal is stable. Against 15 or more crystals' measurements, r²SCAN's and HSE06's highest frequency was typically 2 or 3% off, more if soft. Our DFT code gives the force constants, or VASP the forces on displaced atoms, from which our own scripts take them. The scripts impose the crystal's symmetry and the acoustic sum rule, and find the modes."}, "notes": ["Our DFT code calculated the vibrations at Γ from displacements in r²SCAN+rVV10, for the relaxed crystal."], "structure": {"origin_choice": 2, "cell": {"a": 6.565, "c": 5.79}, "sites": [["Sc", "4a", 0, 0.75, 0.125], ["P", "4b", 0, 0.25, 0.375], ["O", "16h", 0, 0.0692, 0.2066]], "relaxed_in": "r²SCAN+rVV10", "starting_structure": "a measured one from the Crystallography Open Database"}, "values": {"lowest_optical_vibration_at_Γ_in_cm⁻¹": 118, "highest_vibration_at_Γ_without_the_longitudinal_shift_in_cm⁻¹": 1086}, "notes_on_the_results": {"notes": ["Optical vibrations at Γ in cm⁻¹, each with the element that has the largest share of its kinetic energy: 118 (100% O), 182 (×2, 89% O), 232 (×2, 51% Sc), 245 (86% Sc), 261 (100% O), 281 (×2, 63% Sc), 318 (100% O), 329 (60% Sc), 339 (×2, 46% O), 350 (62% O), 357 (×2, 95% O), 430 (100% O), 472 (100% O), 499 (×2, 68% O), 564 (100% O), 585 (×2, 75% O), 644 (58% O), 665 (69% O), 992 (×2, 60% O), 1004 (100% O), 1025 (100% O), 1039 (×2, 61% O), 1077 (56% O), 1086 (63% O). In a polar crystal these are the transverse frequencies.", "Each element's frequency in cm⁻¹, if one of its atoms moved in every primitive cell, all in step, with the other atoms held, as a root mean square over sites and directions: Sc 285, P 735 and O 607. The root mean square of all the frequencies at Γ, with the three acoustic ones as zero, is 591 cm⁻¹."]}, "run_times": {"this_calculation": ["Our DFT code, r²SCAN+rVV10 finite-difference Γ-point phonons with their ground state (12 atoms, 72 k-points): 18 s on 16 vCPUs (Intel Xeon)."]}}